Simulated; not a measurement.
{"formula": "PdAu3In2", "space_group": "C2/m", "property": "Mössbauer parameters", "of": {"nucleus": "197Au"}, "method": {"name": "r²SCAN", "program": "dft", "known_error": "Those of linear gold(I) were 11 to 38% too small, and those of square-planar gold(III) up to 1.9 mm/s off, most of all where the measured one is near zero."}, "notes": ["Spin–orbit coupling is left out, which can move the gradients at and beside Au and In. In our tests it moved some heavy elements' by next to nothing, and Bi's in Bi₂Se₃ by over half."], "caution": "Some of these results are doubtful; see the notes after them.", "structure": {"cell": {"a": 13.43, "b": 3.632, "c": 10.074, "beta": 112.97}, "sites": [["Pd", "4i", 0.1161, 0, 0.0597], ["Au", "4i", 0.069, 0, 0.4013], ["Au", "4i", 0.281, 0, 0.6344], ["Au", "4i", 0.39, 0, 0.3615], ["In", "4i", 0.2146, 0, 0.8642], ["In", "4i", 0.4991, 0, 0.1594]], "relaxed_in": "r²SCAN", "starting_structure": "a calculated one from the Alexandria database"}, "values": {"sites": {"Au1": {"isomer_shift_mm_per_s": null, "quadrupole_splitting_mm_per_s": -0.57, "Vzz_1e21_V_per_m2": -4.94, "asymmetry": 0.72, "Vzz_axis": "along a"}, "Au2": {"isomer_shift_mm_per_s": null, "quadrupole_splitting_mm_per_s": -0.76, "Vzz_1e21_V_per_m2": -7.03, "asymmetry": 0.36, "Vzz_axis": "at 59° to its shortest bond (to In)"}, "Au3": {"isomer_shift_mm_per_s": null, "quadrupole_splitting_mm_per_s": 0.51, "Vzz_1e21_V_per_m2": 4.7, "asymmetry": 0.37, "Vzz_axis": "at 40° to its shortest bond (to In)"}}}, "ground_state": {"method": "r²SCAN", "program": "dft", "energy_above_hull_meV_per_atom": 76, "magnetic_order": "none"}, "notes_on_the_results": {"notes": ["The parameters are for atoms at rest. Velocities are for the γ ray of 77.3 keV. The splitting has the sign of eQVzz, for the ground level's tabulated quadrupole moment Q of +547 mb (Stone, IAEA, INDC(NDS)-0833, 2021). A site's number counts its element's sites in the structure's order.", "At Au1 the isomer shift comes out as +0.58 mm/s.", "At Au1, a coarser mesh of k-points changes the quadrupole splitting by 0.04 mm/s.", "At Au2 the isomer shift comes out as −0.06 mm/s.", "At Au3 the isomer shift comes out as +1.07 mm/s.", "At Au3, a coarser mesh of k-points changes the quadrupole splitting by 0.05 mm/s.", "By Löwdin's projections in the DFT code, Au1's d orbitals hold 9.74 electrons, and dxy + dx²−y² − (dxz + dyz)/2 − dz² is −0.02, with z along the axis of Vzz; Au2's d orbitals hold 9.74 electrons, and dxy + dx²−y² − (dxz + dyz)/2 − dz² is +0.04, with z along the axis of Vzz; Au3's d orbitals hold 9.72 electrons, and dxy + dx²−y² − (dxz + dyz)/2 − dz² is +0.02, with z along the axis of Vzz. These counts move charge from anions to cations, so they compare only between sites with like neighbours, and to about 0.03 electron. A positive imbalance makes Vzz more positive, but uneven p orbitals, which aren't counted, often outweigh it.", "The isomer shift is against a source in Pt, from the density at the nucleus by a straight line that is fitted to the measured shifts of 12 sites. It misses those by nearly a fifth of their range, so the shift isn't given as a value."]}, "run_times": {"this_property": ["r²SCAN single point with electric field gradients (12 atoms, 800 k-points): 67 s on 16 vCPUs (Intel Xeon).", "r²SCAN single point with electric field gradients on a coarser k-mesh as a check (12 atoms, 400 k-points): 1.9 min on 4 vCPUs (Intel Xeon).", "r²SCAN single point (12 atoms, 400 k-points): 17 s on 16 vCPUs (AMD EPYC).", "Together these used 30 vCPU-minutes."]}}